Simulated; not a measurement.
{"formula": "PuI3", "space_group": "R-3", "property": "magnetic ground state among collinear orders", "method": {"name": "r²SCAN+rVV10", "program": "dft", "known_error": "On compounds of Ce, Yb and the actinides in our tests, it told rightly whether a magnet has a net moment or is an antiferromagnet in 29 of 41, and gave moments to 30 of 43 that have no magnetic order."}, "notes": ["The moments are spins alone, and a site's is that within a sphere whose radius is about 0.4 of its atom's shortest bond.", "The values with spin–orbit coupling rest on a further run, with no atom moved and the spins started along c. All the others leave it out. A small change in an actinide's spin doesn't show that the coupling matters little.", "A partly filled 5f shell has several states in r²SCAN, and a calculation can end in one that is up to 0.1 eV per atom above the lowest, with another gap and another ranking of the magnetic orders.", "The moments on plutonium are the spins alone, without the orbital moment, which opposes the spin and is usually as large or larger. The real moments on plutonium, and their order, may be quite different, or they may vanish. With five 5f electrons plutonium's real moment is about 1 μB at most, and with six it is zero, so a larger spin here doesn't mean a larger real moment.", "r²SCAN puts the filled 5f levels of plutonium too high and the empty ones too low, so the real gap may be much wider than r²SCAN's, as it was by 1.5 to 2 eV in our tests of three dioxides.", "With spin–orbit coupling a gap in r²SCAN+rVV10 is usually too narrow, so it needn't be nearer the real one than the gap without."], "caution": "Some of these results are doubtful; see the notes after them.", "values": {"magnetic_order": "antiferromagnetic", "kind_of_order_is_decided_in_this_method": true, "net_moment_μB_per_formula_unit": 0.0, "site_moments_μB": {"Pu": [4.92, -4.92], "I": [0.05, -0.05, 0.0]}, "with_spin_orbit": {"sizes_of_spin_moments_μB": {"Pu": 4.75}}, "without_it_on_the_same_k_points": {"sizes_of_spin_moments_μB": {"Pu": 4.92}}, "list_of_orders_from_another_structure_or_filling": [{"order": "the ground state's order (spins opposed in 2/3 of the Pu–Pu pairs at 4.37 Å and all at 7.11 Å)", "energy_meV_per_magnetic_atom": -45}, {"order": "spins opposed in 2/3 of the Pu–Pu pairs at 4.37 Å and none at 7.11 Å", "energy_meV_per_magnetic_atom": -45}, {"order": "spins opposed in 1/3 of the Pu–Pu pairs at 4.37 Å and all at 7.11 Å", "energy_meV_per_magnetic_atom": -34}, {"order": "spins opposed in 1/3 of the Pu–Pu pairs at 4.37 Å and none at 7.11 Å", "energy_meV_per_magnetic_atom": -34}, {"order": "parallel spins", "energy_meV_per_magnetic_atom": 0}, {"order": "spins opposed in all of the Pu–Pu pairs at 4.37 Å and none at 7.11 Å", "energy_meV_per_magnetic_atom": 241}]}, "structure": {"cell": {"a": 7.703, "c": 20.757}, "sites": [["Pu", "6c", 0, 0, 0.1663], ["I", "18f", 0.001, 0.3394, 0.4151]], "relaxed_in": "r²SCAN+rVV10", "starting_structure": "a calculated one from the Alexandria database"}, "ground_state": {"method": "r²SCAN+rVV10", "program": "dft", "energy_above_hull_meV_per_atom": 9}, "notes_on_the_results": {"notes": ["By their coarse meshes of k-points, the list's energies can be several meV off.", "The crystal lies 9 meV per atom above another structure of this formula, one from the Materials Project in space group Cmcm.", "Spins are opposed in 2/3 of the Pu–Pu pairs at 4.45 Å. The spins form alternating (011) layers, 2.1 Å apart.", "This is the lowest state found from 12 collinear starts. The list's distances and energies, per Pu, are from rougher runs with fewer k-points, on the structure to which parallel spins first relaxed. With the two compared states relaxed and with the full k-points, this state lies 1.2 meV per Pu below parallel spins. The list leaves out further states, from +0.5 up. In the list, the state at +241 is a metal.", "Parallel spins gain 66 meV per Pu by a distortion that changes the crystal's symmetry, to which an opposed order led, and the comparison allows for that. Much of that gain may come from another filling of the f orbitals, and not from the atoms' moves.", "In its magnetic order, a distortion strains the crystal by up to 0.6% and shifts atoms by up to 0.02 Å, which is averaged out in the structure that is given.", "The list is from before parallel spins gained 66 meV per Pu, so its differences hold much of that gain, and aren't couplings of the spins.", "The ground state's band edges weren't searched for again with spin–orbit coupling, so its gap with that may be too wide."]}}